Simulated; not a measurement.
{"formula": "YMoO4", "space_group": "C2/c", "property": "orbital make-up of the electronic states", "method": {"name": "r²SCAN+U (U = 2.7 eV on Mo), with Löwdin's projections of the states", "program": "our DFT code", "known_error": "In our tests on eleven compounds of Cr to Ni, VASP's U, which acts on other orbitals than our DFT code's, gave the d states 1 to 9 points more of the valence edge, in one made the lowest empty state another band's, and moved the d states' centre up by up to 0.4 eV and the anion's p down by up to 0.6 in the five where those were compared, while another choice of orbitals often changes a share by 10 to 60% of itself."}, "notes": ["Our DFT code projects the states on free atoms' orbitals, made orthogonal by Löwdin's method, and our own script averages over energy, so counts and shares are approximate.", "A shell's centre is the mean energy of the middle 80% of its filled states, over all its element's atoms, and its marks are the means around their 10% and 90% points. Its count includes its share of the bonds, so a formally empty shell has one too.", "What a shell has below the lowest energy that is counted, as in the 2s bands of N, O and F, is left out, so its count can be short.", "Energies are from the valence-band top, and states are counted down to −12 eV. A shell may have gaps between its marks, so its centre is a mean and needn't be a level. Weight in a distant band can pull a mark far out, and the centre too.", "The U lowers the filled states of the shell that it acts on and raises the empty ones, so these figures depend on its size.", "The shares of the highest filled and the lowest empty state are means over any states that are degenerate with them. Those within 0.3 eV can differ, since a flatter band nearby can outweigh that state.", "The rest of the states lies in shells that aren't named, such as most elements' outer s, or in no orbital, as between the atoms. Most metals' empty p shells aren't projected on, so their neighbours' counts and shares take in part of that weight.", "The d shell of Y is wide enough to take in part of the neighbours' states, so its weight in the filled states can be too high.", "The remaining notes are on the crystal's structure and ground state.", "The gap in r²SCAN+U may be too narrow, but a U on Mo or W can also open a gap in a crystal that is really a metal.", "r²SCAN+U can choose the wrong magnetic order, or give one to a crystal that really has none.", "A U can give moments to a compound with one d electron that really has none, as it does the metal SrVO₃, and VO₂, whose ions really pair."], "caution": "The crystal's structure or ground state is in some doubt; see the notes after the results.", "values": {"filled_shells": {"Y 4d": {"electrons_per_atom": 1.1, "centre_eV": -4.6, "lower_mark_eV": -6.3, "upper_mark_eV": -2.4}, "Mo 4d": {"electrons_per_atom": 3.5, "centre_eV": -4.99, "lower_mark_eV": -6.5, "upper_mark_eV": -0.8}, "O 2p": {"electrons_per_atom": 4.9, "centre_eV": -3.98, "lower_mark_eV": -6.1, "upper_mark_eV": -2.3}}, "shares_within_0.3_eV_of_the_valence_band_top_percent": {"Mo 4d": 49, "O 2p": 43, "Y 4d": 4, "the rest": 4}, "shares_within_0.3_eV_of_the_conduction_band_bottom_percent": {"Mo 4d": 66, "O 2p": 19, "Y 4d": 10, "the rest": 5}, "shares_of_the_highest_filled_state_percent": {"Mo 4d": 48, "O 2p": 44, "Y 4d": 5, "the rest": 2}, "shares_of_the_lowest_empty_state_percent": {"Mo 4d": 69, "Y 4d": 14, "O 2p": 12, "the rest": 4}}, "structure": {"cell": {"a": 6.959, "b": 10.999, "c": 5.062, "beta": 131}, "sites": [["Y", "4e", 0, 0.1317, 0.25], ["Mo", "4e", 0, 0.6005, 0.25], ["O", "8f", 0.1472, 0.2936, 0.6431], ["O", "8f", 0.2421, 0.4663, 0.2065]], "relaxed_in": "r²SCAN+U (U = 2.7 eV on Mo)", "starting_structure": "a calculated one from the Alexandria database"}, "ground_state": {"method": "r²SCAN+U", "program": "our DFT code", "energy_above_hull_meV_per_atom": 0, "magnetic_order": "antiferromagnetic"}, "notes_on_the_results": {"notes": ["The remaining notes are on the crystal's structure and ground state.", "The electrons with a U may settle in several states, and this is the lowest that a search found in this cell.", "A U works against bonds between atoms of Mo or W, and favours moments in their place: in our tests with r²SCAN, it removed the pairs of MoO₂'s measured structure, and took the real La₂Mo₂O₇ from 9 to 67 meV per atom above the hull. Here such atoms have moments and lie near enough to bond, so those moments, the structure and any gap may be false, and the crystal may seem more stable than it is."]}, "run_times": {"this_property": ["Our DFT code, r²SCAN+U single point with density of states (24 atoms, 90 k-points, 720-point k-mesh for the density of states, spin-polarised): 1.8 min on 16 vCPUs (AMD EPYC)."]}}